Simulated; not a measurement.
{"formula": "Ag2AuTe3", "space_group": "Immm", "property": "electric field gradients and quadrupole couplings", "method": {"name": "r²SCAN", "program": "dft", "known_error": "These runs use's own PAW data, which differ from the ground state's."}, "notes": ["The gradients are for atoms at rest. Vzz is the tensor's principal value of largest size. A coupling is the size of eQVzz/h, for the isotope's tabulated quadrupole moment Q (Stone, IAEA, INDC(NDS)-0833, 2021). A site's number counts its element's sites in the structure's order.", "Spin–orbit coupling is left out, which can move the gradients at and beside Au and Te. In our tests it moved some heavy elements' by next to nothing, and Bi's in Bi₂Se₃ by over half."], "caution": "Some of these results are doubtful; see the notes after them.", "values": {"sites": {"Ag": {"Vzz_1e21_V_per_m2": -1.32, "asymmetry": 0.13}, "Au": {"Vzz_1e21_V_per_m2": 4.33, "asymmetry": 0.25, "Vzz_axis": "along b (towards a neighbouring Te)", "isotope": "197Au", "quadrupole_coupling_size_MHz": 57.2, "highest_NQR_line_MHz": 28.9}, "Te1": {"Vzz_1e21_V_per_m2": 23.7, "asymmetry": 0.1}, "Te2": {"Vzz_1e21_V_per_m2": -15.7, "asymmetry": 0.03}}}, "structure": {"cell": {"a": 4.083, "b": 5.832, "c": 12.372}, "sites": [["Ag", "4i", 0, 0, 0.3332], ["Au", "2a", 0, 0, 0], ["Te", "2d", 0.5, 0, 0.5], ["Te", "4j", 0.5, 0, 0.1592]], "relaxed_in": "r²SCAN", "starting_structure": "a calculated one from the Alexandria database"}, "ground_state": {"method": "r²SCAN", "program": "dft", "energy_above_hull_meV_per_atom": 76, "magnetic_order": "none"}, "notes_on_the_results": {"notes": ["By Löwdin's projections in the DFT code, Au's d orbitals hold 9.62 electrons, and dxy + dx²−y² − (dxz + dyz)/2 − dz² is −0.03, with z along the axis of Vzz. These counts move charge from anions to cations, so they compare only between sites with like neighbours, and to about 0.03 electron. A positive imbalance makes Vzz more positive, but uneven p orbitals, which aren't counted, often outweigh it.", "The gradient at Au is less sure than the known error says. Those of linear gold(I) were 11 to 38% too small, and those of square-planar gold(III) up to 1.9 mm/s off, most of all where the measured one is near zero.", "At Ag, Te1 and Te2, a coarser mesh of k-points may change the gradient by up to a quarter, or by 0.04 × 10²¹ V/m² where it is small."]}, "run_times": {"this_property": ["r²SCAN single point with electric field gradients (6 atoms, 2,880 k-points): 3.1 min on 4 vCPUs (Intel Xeon).", "r²SCAN single point with electric field gradients on a coarser k-mesh as a check (6 atoms, 1,296 k-points): 46 s on 4 vCPUs (Intel Xeon).", "r²SCAN single point (6 atoms, 576 k-points): 23 s on 4 vCPUs (Intel Xeon).", "Together these used 17 vCPU-minutes."]}}